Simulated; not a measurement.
{"formula": "BaSrMgP2", "space_group": "Cmc2_1", "property": "Raman spectrum", "method": {"name": "harmonic modes at Γ, from force constants by displacements in r²SCAN+rVV10, and Born charges and Raman tensors by perturbation theory in r²SCAN, with Placzek's formula for a powder's areas at 532 nm and 300 K, off resonance", "program": "The DFT code, with our own scripts for the modes, their symmetries and their areas", "known_error": "In our tests on 40 insulators, half of 110 measured Raman lines were met within 1.4%, and nine in ten within 7%; the line of largest area was the one that is measured strongest in 8 of 10 crystals (whose spectra we took from memory), and no efficiency was set against a measured one."}, "notes": ["Strongest means of largest area. Widths aren't calculated, and a narrow line may stand taller.", "Only a few kinds of bond are examined in naming a mode's motion, so it may also stretch others.", "Stability away from Γ wasn't calculated.", "The remaining notes are on the crystal's structure and ground state.", "The gap in r²SCAN+rVV10 is typically 20 to 30% too narrow, by our tests."], "caution": "Some of these results are doubtful; see the notes after them.", "values": {"lines_allowed_by_symmetry": 27, "strongest_line_cm-1": 108, "strongest_line_percent_of_area": 21, "strongest_line_efficiency_1e-9_per_cm_per_sr": 490, "total_efficiency_1e-9_per_cm_per_sr": 2400, "lines": [{"frequency_cm-1": 67, "symmetry": "A1", "area_percent_of_strongest": 63, "kinetic_energy_and_motion": "Ba 75%"}, {"frequency_cm-1": 75, "symmetry": "A2", "area_percent_of_strongest": 3, "kinetic_energy_and_motion": "Ba 56%, Sr 41%"}, {"frequency_cm-1": 77, "symmetry": "B1", "area_percent_of_strongest": "<1", "kinetic_energy_and_motion": "Sr 55%, Ba 42%"}, {"frequency_cm-1": 79, "symmetry": "B2", "area_percent_of_strongest": 1, "kinetic_energy_and_motion": "Ba 51%, Sr 31%"}, {"frequency_cm-1": 88, "symmetry": "A2", "area_percent_of_strongest": 35, "kinetic_energy_and_motion": "Sr 54%, Ba 43%"}, {"frequency_cm-1": 102, "symmetry": "A1", "area_percent_of_strongest": 74, "kinetic_energy_and_motion": "Sr 69%, Ba 17%"}, {"frequency_cm-1": 108, "symmetry": "A1", "area_percent_of_strongest": 100, "kinetic_energy_and_motion": "Sr 51%, Ba 43%"}, {"frequency_cm-1": 116, "symmetry": "B2", "area_percent_of_strongest": 5, "kinetic_energy_and_motion": "Ba 49%, Sr 38%"}, {"frequency_cm-1": 136, "symmetry": "B2", "area_percent_of_strongest": 13, "kinetic_energy_and_motion": "Sr 57%, Ba 38%"}, {"frequency_cm-1": 157, "symmetry": "A2", "area_percent_of_strongest": 3, "kinetic_energy_and_motion": "P 59%, Mg 37%"}, {"frequency_cm-1": 160, "symmetry": "B1", "area_percent_of_strongest": 7, "kinetic_energy_and_motion": "P 47%, Mg 28%, Sr 16%"}, {"frequency_cm-1": 161, "symmetry": "B2", "area_percent_of_strongest": 8, "kinetic_energy_and_motion": "P 58%, Sr 30%"}, {"frequency_cm-1": 167, "symmetry": "A1", "area_percent_of_strongest": 6, "kinetic_energy_and_motion": "Mg 68%, P 22%"}, {"frequency_cm-1": 173, "symmetry": "A1", "area_percent_of_strongest": 46, "kinetic_energy_and_motion": "P 63%, Sr 20%"}, {"frequency_cm-1": 196, "symmetry": "A2", "area_percent_of_strongest": "<1", "kinetic_energy_and_motion": "P 98%"}, {"frequency_cm-1": 197, "symmetry": "B1", "area_percent_of_strongest": 6, "kinetic_energy_and_motion": "P 93%"}, {"frequency_cm-1": 201, "symmetry": "B2", "area_percent_of_strongest": 3, "kinetic_energy_and_motion": "Mg 56%, P 23%"}, {"frequency_cm-1": 207, "symmetry": "A1", "area_percent_of_strongest": 26, "kinetic_energy_and_motion": "P 80%; stretches Mg–P"}, {"frequency_cm-1": 216, "symmetry": "A1", "area_percent_of_strongest": 34, "kinetic_energy_and_motion": "P 69%, Mg 25%; stretches Mg–P"}, {"frequency_cm-1": 236, "symmetry": "B2", "area_percent_of_strongest": 34, "kinetic_energy_and_motion": "P 92%"}, {"frequency_cm-1": 247, "symmetry": "A1", "area_percent_of_strongest": 2, "kinetic_energy_and_motion": "P 90%"}, {"frequency_cm-1": 251, "symmetry": "B2", "area_percent_of_strongest": "<1", "kinetic_energy_and_motion": "P 76%, Mg 20%"}, {"frequency_cm-1": 258, "symmetry": "B2", "area_percent_of_strongest": "<1", "kinetic_energy_and_motion": "P 78%, Mg 21%; stretches Mg–P"}, {"frequency_cm-1": 282, "symmetry": "B2", "area_percent_of_strongest": 2, "kinetic_energy_and_motion": "Mg 63%, P 35%; stretches Mg–P"}, {"frequency_cm-1": 297, "symmetry": "A1", "area_percent_of_strongest": 8, "kinetic_energy_and_motion": "Mg 64%, P 32%; stretches Mg–P"}, {"frequency_cm-1": 301, "symmetry": "B1", "area_percent_of_strongest": 1, "kinetic_energy_and_motion": "Mg 62%, P 38%; stretches Mg–P"}, {"frequency_cm-1": 302, "symmetry": "A2", "area_percent_of_strongest": "<1", "kinetic_energy_and_motion": "Mg 62%, P 37%; stretches Mg–P"}], "optical_modes_by_where_symmetry_allows_them": {"Raman": "5A2", "Raman and infrared": "9A1 + 4B1 + 9B2"}, "mean_electronic_permittivity": 7.36}, "structure": {"cell": {"a": 4.344, "b": 16.009, "c": 8.121}, "sites": [["Ba", "4a", 0, 0.054, 0], ["Sr", "4a", 0, 0.2009, 0.3403], ["Mg", "4a", 0, 0.4037, 0.1381], ["P", "4a", 0, 0.1785, 0.7039], ["P", "4a", 0, 0.4456, 0.8125]], "relaxed_in": "r²SCAN+rVV10", "starting_structure": "a calculated one, made by putting other elements into a structure from the Materials Project or the Crystallography Open Database and relaxing it with the learned potential PET-OMat"}, "ground_state": {"method": "r²SCAN+rVV10", "program": "dft", "energy_above_hull_meV_per_atom": 49, "magnetic_order": "none"}, "notes_on_the_results": {"notes": ["The line at 102 cm⁻¹ is 74% as strong as the strongest, so the calculation's error could make them change places.", "In the vibration at 108 cm⁻¹, with the largest move of an atom taken as 0.1 Å, the first-order changes of length include 0.00 to +0.02 Å for Mg–P (2.60 to 2.80 Å long, and changing most at 2.60), −0.05 to +0.01 Å for Sr–P (2.98 to 3.21 Å long, and changing most at 2.98) and −0.09 to +0.05 Å for Ba–P (3.12 to 3.34 Å long, and changing most at 3.12).", "With a least direct gap of only 1.62 eV in r²SCAN+rVV10, the Raman strengths are rough, and in our test a gap of 1.2 eV gave ZnO the wrong strongest line. They grow fast as a gap narrows, so any error in the gap shows in them, and a laser of 2.33 eV that is near the real gap, or above it, gives other strengths, by resonance.", "Polar modes are given at their transverse frequencies, with only the Raman area that is scattered within about 15 cm⁻¹ of those. Their longitudinal and oblique waves scatter at other frequencies, up to 350 cm⁻¹, and are left out of the lines, the total and the shares.", "The remaining notes are on the crystal's structure and ground state.", "The crystal lies 49 meV per atom above another structure of this formula, one from OQMD in space group Cmc2_1 too but with its atoms arranged differently."]}, "run_times": {"this_property": ["r²SCAN+rVV10 finite-difference Γ-point phonons with their ground state (10 atoms, 48 k-points): 54 s on 16 vCPUs (Intel Xeon).", "r²SCAN DFPT permittivity and Born charges with their ground state (10 atoms, 48 k-points, further k-points of its own for the field's response): 23 s on 16 vCPUs (Intel Xeon).", "r²SCAN DFPT Raman tensors and χ⁽²⁾ with their ground state (10 atoms, 108 k-points, 500-point k-mesh for the density and further k-points of its own for the field's response): 4.5 min on 16 vCPUs (Intel Xeon).", "Together these used 92 vCPU-minutes."]}}